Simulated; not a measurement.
{"formula": "Cs4Y3USe8", "space_group": "R-3m", "property": "refractive index and optical absorption", "method": {"name": "r²SCAN+rVV10 by independent particles, moved to HSE06's gap, without excitons, local fields, phonons or spin–orbit coupling", "program": "dft"}, "notes": ["The remaining notes are on the crystal's structure and ground state.", "A partly filled 5f shell has several states in r²SCAN, and a calculation can end in one that is up to 0.1 eV per atom above the lowest, with another gap and another ranking of the magnetic orders.", "The ground state's moments on uranium are the spins alone, without the orbital moments that spin–orbit coupling brings. The real moments on uranium, and their order, may be quite different, or they may vanish.", "r²SCAN puts the filled 5f levels of uranium too high and the empty ones too low, so the real gap may be much wider than r²SCAN's.", "r²SCAN+rVV10 can choose the wrong magnetic order, or give one to a crystal that really has none."], "caution": "Some of these results are doubtful; see the notes after them.", "values": {"refractive_index_at_589_nm": null, "onset_of_direct_absorption_at_1_per_μm_eV": null}, "structure": {"cell": {"a": 8.49, "c": 24.981}, "sites": [["Cs", "3a", 0, 0, 0], ["Cs", "9e", 0.5, 0, 0], ["Y", "9d", 0.5, 0, 0.5], ["U", "3b", 0, 0, 0.5], ["Se", "6c", 0, 0, 0.2288], ["Se", "18h", 0.1636, 0.8364, 0.1038]], "relaxed_in": "r²SCAN+rVV10", "starting_structure": "a calculated one from the Alexandria database"}, "ground_state": {"method": "r²SCAN+rVV10", "program": "dft", "energy_above_hull_meV_per_atom": 6, "magnetic_order": "ferromagnetic", "kind_of_order_is_decided_in_this_method": false}, "notes_on_the_results": {"notes": ["The unshifted direct gap is under 0.15 eV. The dipoles grow as one over that gap, and a shift doesn't shrink them, so the absorption near the edge can be far too high. So none of the figures in these notes is given as a value.", "Optical spectrum by independent particles, in the DFT code with r²SCAN+rVV10, without excitons, local fields, phonons or spin–orbit coupling. Every transition is moved up by 0.86 eV, which makes the least direct gap 0.96 eV, as in HSE06. That is also its band gap. The calculated cell is nearly 4 copies of a smaller one, whose bands it folds together, so the least direct gap here may be an indirect gap of that smaller cell.", "The transition across r²SCAN+rVV10's least direct gap, at Γ in this cell's folded zone, is weak: its Kane energy 2|p|²/m is 0.20 eV, as a mean over polarisations (0.31 across c and 0.00 along c). Both ends of the gap are degenerate there, and the Kane energy is for one state at one end, summed over those at the other. If their numbers differ, that one state is at the end with fewer. The first one at that point whose mean Kane energy is 1 eV or more lies 2.62 eV higher.", "Averaged over polarisations, absorption reaches 1 per μm (10⁴ cm⁻¹) at 0.96 eV, which is at the band gap of 0.96 eV, and 10 per μm at 3.82 eV. At 589 nm (2.10 eV) it is 4.1 per μm.", "Some polarisation reaches 1 per μm at 0.96 eV, and at 2.31 eV all of them do, a spread of 1.35 eV. By axis, it is first reached at 0.96 eV across c and 2.31 eV along c.", "Up to 8 eV, the mean ε₂, smoothed by 0.1 eV, has peaks of 2.4 at 1.1 eV, 1.1 at 2.4 eV, 5.9 at 4.6 eV and 8.0 at 7.4 eV.", "With the ions held, the mean permittivity is 6.03 in the static limit, for a long-wave index of 2.46 and a birefringence of 0.358. At 589 nm the mean refractive index is 2.25 (2.24 across c and 2.29 along c), with a birefringence of 0.049. That photon's energy lies above the direct gap, so the index there is the real part of a complex one, and can change fast with the wavelength. The mean index rises by 0.0308 from 656 to 486 nm, for an Abbe number of 40.7, which doesn't count, since the crystal absorbs at or near those wavelengths.", "Sunlight (AM1.5G) offers 50.4 mA/cm² above the band gap of 0.96 eV, of which a film 500 nm thick on a mirror, with no reflection at its front, absorbs 49.4. With only the radiative loss of a perfect absorber with that gap, the film's efficiency would be 30.6%.", "The shift exceeds the gap that it corrects, so the strength of the absorption near the edge is uncertain. In a magnet one shift for all transitions is crude, and those within an ion's own shell, which colour many such crystals, are missing. With uranium, spin–orbit coupling could lower the edge by anything from almost nothing to about 1.2 eV, and no value from this spectrum is corrected for that. If p, d or f levels of uranium form a band edge, spin–orbit coupling mixes them, which can brighten a weak or forbidden transition, though not one that parity forbids, and can shrink the spread between polarisations. r²SCAN+rVV10 misplaces the f levels of uranium, so the transitions from or to them are unreliable.", "The remaining notes are on the crystal's structure and ground state.", "The magnetic order is undecided, since the lowest states are too close to rank with confidence."], "on_the_method": {"known_error": "Our tests don't cover a spectrum that fails its checks."}}, "run_times": {"this_property": ["HSE06 single point with band energies (16 atoms, 16 k-points, bands at 2 k-points, spin-polarised): 4.9 min on 16 vCPUs (Intel Xeon).", "HSE06 single point with band energies, 2 runs (16 atoms, 16 k-points, spin-polarised): 2.7 min (bands at 2 k-points) and 6.2 min (bands at 9 k-points) on 32 vCPUs (Intel Xeon).", "PBEsol+U single point, 2 runs (16 atoms, 9 k-points, spin-polarised): 25 to 61 s each on 4 vCPUs (Intel Xeon).", "PBEsol+U search for the lowest filling of the orbitals (16 atoms, 9 k-points, spin-polarised, light settings): 4.2 min on 4 vCPUs (Intel Xeon).", "r²SCAN+rVV10 single point with independent-particle optics (16 atoms, 8×8×8 k-mesh, 117 empty bands, k·p interpolation between the k-points, spin-polarised): 2.6 h on 16 vCPUs (Intel Xeon).", "r²SCAN+rVV10 single point with independent-particle optics (16 atoms, 8×8×8 k-mesh, 1 k-point for the optics, 49 empty bands, spin-polarised): 11 min on 32 vCPUs (Intel Xeon).", "Together these used 54 vCPU-hours."]}}